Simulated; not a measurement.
{"formula": "Ru2Si3", "space_group": "P-4c2", "property": "point defect", "of": {"defect": "Si vacancy", "site": ["Si", "8j", 0.1443, 0.2963, 0.907]}, "method": {"name": "r²SCAN supercell at one k-point, searched from several starting structures in PBEsol, corrected for its size, and set against HSE06's band edges", "program": "VASP 6.6.1, with our DFT code for the band edges and the permittivity, and pydefect 0.10.1 for the correction"}, "notes": ["The remaining notes are on the crystal's structure and ground state.", "A real form can lie above another if it is made at high pressure or temperature. DFT can also misrank two forms, as r²SCAN puts rutile above anatase, and hcp Co above bcc.", "In an intermetallic compound, boride, carbide or silicide of a transition metal, the gap in r²SCAN can be too wide as well as too narrow."], "caution": "Some of these results are doubtful; see the notes after them.", "values": {"stable_charges": null, "transition_levels": null, "formation_energy_with_fermi_level_at_valence_band_top_eV": null, "formation_energy_with_fermi_level_in_mid_gap_eV": null}, "structure": {"cell": {"a": 5.568, "c": 8.861}, "sites": [["Ru", "2a", 0, 0, 0.25], ["Ru", "2d", 0.5, 0.5, 0], ["Ru", "4i", 0, 0.5, 0.1275], ["Si", "4e", 0.3286, 0.3286, 0.25], ["Si", "8j", 0.1443, 0.2963, 0.907]], "relaxed_in": "r²SCAN", "starting_structure": "a calculated one from the Materials Project"}, "ground_state": {"method": "r²SCAN", "program": "our DFT code", "energy_above_hull_meV_per_atom": 27, "magnetic_order": "none"}, "notes_on_the_results": {"notes": ["Charges from +2 to −4 were calculated, in a supercell of 80 atoms whose images lie 11.1 Å apart. There, at one mean-value k-point, away from Γ, VASP relaxed 18 defect structures with PBEsol, and then, with r²SCAN, the best at each charge that the defect held. A relaxation stops, often at its first step in the second functional, once it is predicted to gain under 4 meV more in the first or 8 meV in the second, and that gain is counted. One that runs out of steps may have up to 50 meV left. The size correction (after Kumagai and Oba) uses a static permittivity of 81 to 142 by axis, from our DFT code's perturbation theory with r²SCAN. That functional gives this crystal a direct gap of only 0.52 eV, so the permittivity is a rough one, from a coarse k-mesh that avoids the points of high symmetry. Of two sites it is on the one that is lowest at a charge of 0, by 0.34 eV in PBEsol. Its other charges were started only there, and on another site its levels may differ.", "The band edges are HSE06's, by our DFT code, 0.9 eV apart. Aligned by the mean electrostatic potential, HSE06's valence-band top lies 0.20 eV below r²SCAN's, and its conduction-band bottom 0.12 eV above r²SCAN's, whose gap is 0.54 eV with the supercell's settings. Unless it is said below, a deep level stays put while those edges move, so its depth changes by that edge's shift.", "The defect's levels aren't settled, since at a charge of −1, −2 and −4 the whole cell rearranged. Started from the same rearrangement, the perfect supercell falls by 0.85 eV in PBEsol, so at the search's rough settings the crystal itself isn't stable.", "The study goes on without counting those runs of the defect, so none of the numbers below is settled. That leaves no calculated state at a charge of −1, −2 and −4, though one there may be stable. It may lie far lower, so any formation energy below may be far too high, and any charge beyond those that were calculated is a guess. Started from the distortion around one of the defect's states, the perfect supercell falls by 0.64 eV in PBEsol, and each state's energy may hold a gain of that kind. As the Fermi level rises through the gap, the defect's charge goes from 0 to −3. (0/−3) isn't settled: at a charge of −1, a state that holds its hole may be missing. The charge of 0 may not be stable at all, since the state at a charge of −2 may lie lower. At a charge of −3 the hole has a wide orbital made of the band's own states, so that hole's energy is counted from the valence-band top, and moves with it from r²SCAN to HSE06.", "At a charge of 0, its 4 nearest Ru (at first 2.30 to 2.60 Å away) move by up to 0.1 Å outwards and 0.2 Å inwards, and its 2 nearest Si (at first 2.71 to 2.78 Å away) move by up to 0.1 Å outwards and 0.3 Å inwards, and 8 atoms have between them formed 4 Si–Si bonds of 2.54 to 2.65 Å. At a charge of −3, with one unpaired electron and 42% of the atoms' spin on one Ru, its 4 nearest Ru (at first 2.30 to 2.60 Å away) move by up to 0.1 Å outwards and 0.2 Å inwards, and its 2 nearest Si (at first 2.71 to 2.78 Å away) move about 0.25 Å inwards, and 13 atoms have between them formed 7 Si–Si bonds of 2.56 to 2.62 Å.", "Formation energy, not settled: 0.80 eV with the Fermi level in mid-gap (1.92 eV at the valence-band top and −0.50 eV at the conduction-band bottom), under the conditions of growth that favour the defect most, with a chemical potential, counted from the element at 0 K, of −0.38 eV for Si, in equilibrium with solid RuSi from the Materials Project and solid RuSi₂ from the Materials Project. Where the energy is below zero, the defect would form until it had moved the Fermi level. These energies put the crystal 7 meV per atom above its competing phases of other formulas, which is within the functional's error, so it is taken as level with them, which narrows the chemical potentials' range or fixes them.", "At a charge of −3 at least one starting structure didn't settle, or rearranged the whole cell, and is left out. This method has missed carriers that trap themselves on low-spin Co in its oxides, so it may miss one on Ru here, and a level near a band edge may in truth be deeper.", "These further numbers aren't settled. States at a charge of −1, −2 and −4 aren't counted, since the whole cell rearranged. If they are counted, then by r²SCAN's own states, at 0, −1, −2, −3 and −4, (−1/−2) lies 0.15 eV inside the valence band, (−2/−4) lies 0.13 eV above the valence-band top, the metastable (−2/−3) lies 0.39 eV below the conduction-band bottom and the uncounted state at a charge of −1 misses being stable by 0.15 eV. A carrier in a wide orbital is counted from its band edge there, and moves with it from r²SCAN to HSE06. The energy of so spread a hole depends on the cell. At its one k-point, the perfect crystal's highest filled level lies 0.41 eV below the valence-band top. A rearranged cell's energy may include the 0.85 eV that the perfect supercell gains too. The formation energy in mid-gap is then 0.14 eV, under the conditions of growth that favour the defect most.", "The remaining notes are on the crystal's structure and ground state.", "The crystal lies 27 meV per atom above another structure of this formula, one from the Materials Project in space group Pbcn."], "on_the_method": {"known_error": "This sort of defect wasn't checked systematically, but donors' levels deeper than 0.1 eV were 0.4 eV from measured ones on average, and anion vacancies' 0.6 eV; formation energies were 0.5 eV off for Schottky and Frenkel pairs, nearly all in halides, and a like calculation of neutral oxygen vacancies was 0.8 eV off."}}, "run_times": {"this_property": ["Our DFT code, r²SCAN single point (20 atoms, 36 k-points): 13 s on 4 vCPUs (Intel Xeon 6975P-C).", "Our DFT code, HSE06 single point with band energies (20 atoms, 75 k-points, bands at 2 k-points): 1.8 min on 16 vCPUs (AMD EPYC).", "Our DFT code, r²SCAN single point with band energies (20 atoms, 64 k-points, bands at 4 k-points): 17 s on 4 vCPUs (Intel Xeon 6975P-C).", "Our DFT code, r²SCAN DFPT permittivity and Born charges with their ground state (20 atoms, 32 k-points): 12 min on 4 vCPUs (Intel Xeon Platinum 8175M).", "Our DFT code, r²SCAN DFPT Γ-point phonons with their ground state (20 atoms, 32 k-points): 97 s on one H100 GPU.", "pydefect, finite-size charge corrections, 20 runs: 2 to 4 s each on 4 vCPUs (AMD EPYC), summing to 60 s.", "Its runs, timed or not, include those on the perfect crystal, and any on an element, but not those behind its hull of competing phases."]}}